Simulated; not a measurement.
{"material": "amorphous HfO₂ on In₂AsP", "family": "amorphous insulators on silicon, germanium and other cubic channels", "design": {"channel": "In2AsP", "host": "Hf", "guest": null, "share": 0.1, "nitrogen": 0}, "what": "one periodic stack of amorphous HfO₂ and In₂AsP(001), with two interfaces", "formula": "Hf48In48As20O108P20", "method": "A stack is periodic, with two abrupt interfaces on In₂AsP(001), and has no native oxide, interlayer, hydrogen or fixed charge. Both of the channel's faces end in In. The insulator has just enough extra anions to take the electrons of the faces' cut bonds. The channel is an unstrained, ordered cell of eight atoms, and not a random alloy. The insulator was melted and quenched between the faces by the learned potential PET-MAD, with every mass set to 25 u, under restraints that keep the channel whole, its back bonds free of anions, the anions apart and the film unpolarised. Then r²SCAN relaxed it for up to about eight steps at one k-point, with the channel's inner planes held, and lined up the two sides by the potentials at their atoms. The insulator's edges are medians over 6 cells of the glass alone, which PET-MAD quenched and r²SCAN relaxed. They are from PBE0 with 1/ε∞ of exact exchange, in one snapshot of PET-MAD's zero-point and 300 K vibrations. The channel's edges are HSE06's at r²SCAN's lattice, with the valence edge raised as spin–orbit coupling raises r²SCAN's. The code is our DFT code, but for the channel's lattice and spin–orbit shift and the glass's ε∞, which are VASP's.", "check_against_measurements": {"summary": "This method failed its check, against internal photoemission from one group on 12 channels and photoemission from seven groups on silicon. Between channels, a change in the insulator's conduction edge over the channel's valence edge was 0.68 eV off (root mean square), where 0.5 was allowed and predicting no change gives 0.70. A change of insulator was 0.69 eV off for electrons, against 0.64, and 0.87 for holes, against 0.92. Without silica, both were about twice as far off as predicting no change. Against internal photoemission, the conduction edges of insulators other than silica lay 0.5 eV too low on silicon, on average, and 0.5 eV too high on germanium. Barriers for holes were 0.7 eV too high on average, and Al₂O₃'s and HfO₂'s on silicon 0.9 to 2.3 eV too high. Nine of the alloy channels weren't compared, SiGe among them. The channel's gap, which the barrier for electrons subtracts, is unchecked, as are the density, the permittivity and the bonds.", "properties": {}}, "caveats": ["The potential feels no long-range field, and it sets where the ions near the interface end up, and so the interface's dipole. Melting eight pairs again in r²SCAN moved their mean barriers by up to 0.7 eV, and the standard errors leave that out.", "A stack has a gap if r²SCAN gives it over 0.3 eV at its one k-point. The others are averaged in, and the mean is unsound if they are the majority.", "By our own rule, a cell is partly crystallised if its cations' strongest Bragg peak is over half a perfect crystal's. Glassy ones have 0.15 to 0.4 of it, and some lie between.", "The hybrid's gaps of these glasses can miss those of real films by about 2 eV either way. Silica's is 9.9 eV against a measured 8.9 (Afanas'ev and Stesmans, 2000)."], "this_stack": {"electron_barrier_ev": 2.991, "hole_barrier_ev": 2.499, "r2scan_gap_at_one_k_point_ev": 1.417}, "mean_of_all_stacks": {"electron_barrier_ev": 2.99, "hole_barrier_ev": 2.499, "percent_with_a_gap": 100.0}, "partly_crystallised": false, "strongest_bragg_peak_of_the_cations": 0.251, "mean_atom_of_the_channel_faces": {"bonds_to_insulator_anions": 2.312, "bonds_to_insulator_cations": 0.062, "bonds_along_the_face": 0.0, "share_with_under_four_bonds": 0.062}, "largest_force_left_ev_angstrom": 0.276, "quench_ps": 13.8, "structure_from_learned_potential": {"lattice_angstrom": [[12.012, 0.0, 0.0], [0.0, 12.012, 0.0], [0.0, 0.0, 31.04]], "sites_fractional": [["In", 0.0117, 0.986, 0.4679], ["In", 0.2216, 0.2292, 0.4786], ["In", 0.9659, 0.4628, 0.487], ["In", 0.2918, 0.7989, 0.4965], ["In", 0.5264, 0.0191, 0.4863], ["In", 0.7638, 0.2416, 0.4715], ["In", 0.52, 0.4912, 0.4853], ["In", 0.7832, 0.7873, 0.4985], ["P", 0.1184, 0.3798, 0.4361], ["As", 0.3805, 0.1274, 0.4375], ["P", 0.1505, 0.8595, 0.4332], ["As", 0.377, 0.6264, 0.4431], ["P", 0.6319, 0.3765, 0.4328], ["As", 0.8821, 0.1155, 0.425], ["P", 0.6384, 0.8764, 0.441], ["As", 0.8727, 0.6307, 0.4447], ["In", 0.0101, 0.2555, 0.3844], ["In", 0.2515, 0.0027, 0.3865], ["In", 0.0069, 0.7454, 0.3891], ["In", 0.2501, 0.5053, 0.3891], ["In", 0.5028, 0.2519, 0.3866], ["In", 0.7393, 0.993, 0.3848], ["In", 0.5072, 0.7491, 0.3908], ["In", 0.7512, 0.5109, 0.3876], ["P", 0.125, 0.125, 0.3386], ["As", 0.375, 0.375, 0.3386], ["P", 0.125, 0.625, 0.3386], ["As", 0.375, 0.875, 0.3386], ["P", 0.625, 0.125, 0.3386], ["As", 0.875, 0.375, 0.3386], ["P", 0.625, 0.625, 0.3386], ["As", 0.875, 0.875, 0.3386], ["In", 0.004, 0.0, 0.2902], ["In", 0.246, 0.25, 0.2902], ["In", 0.004, 0.5, 0.2902], ["In", 0.246, 0.75, 0.2902], ["In", 0.504, 0.0, 0.2902], ["In", 0.746, 0.25, 0.2902], ["In", 0.504, 0.5, 0.2902], ["In", 0.746, 0.75, 0.2902], ["P", 0.125, 0.375, 0.2419], ["As", 0.375, 0.125, 0.2419], ["P", 0.125, 0.875, 0.2419], ["As", 0.375, 0.625, 0.2419], ["P", 0.625, 0.375, 0.2419], ["As", 0.875, 0.125, 0.2419], ["P", 0.625, 0.875, 0.2419], ["As", 0.875, 0.625, 0.2419], ["In", 0.004, 0.25, 0.1935], ["In", 0.246, 0.0, 0.1935], ["In", 0.004, 0.75, 0.1935], ["In", 0.246, 0.5, 0.1935], ["In", 0.504, 0.25, 0.1935], ["In", 0.746, 0.0, 0.1935], ["In", 0.504, 0.75, 0.1935], ["In", 0.746, 0.5, 0.1935], ["P", 0.125, 0.125, 0.1451], ["As", 0.375, 0.375, 0.1451], ["P", 0.125, 0.625, 0.1451], ["As", 0.375, 0.875, 0.1451], ["P", 0.625, 0.125, 0.1451], ["As", 0.875, 0.375, 0.1451], ["P", 0.625, 0.625, 0.1451], ["As", 0.875, 0.875, 0.1451], ["In", 0.009, 0.9933, 0.0982], ["In", 0.2463, 0.25, 0.0947], ["In", 0.0054, 0.4937, 0.0943], ["In", 0.2554, 0.737, 0.0977], ["In", 0.5099, 0.9981, 0.0976], ["In", 0.7513, 0.2501, 0.0952], ["In", 0.5104, 0.4899, 0.0944], ["In", 0.7487, 0.7486, 0.0976], ["P", 0.1239, 0.3671, 0.0428], ["As", 0.3916, 0.1304, 0.0486], ["P", 0.1306, 0.8631, 0.0509], ["As", 0.3781, 0.6129, 0.0455], ["P", 0.6372, 0.3731, 0.042], ["As", 0.8908, 0.1225, 0.0493], ["P", 0.6382, 0.8801, 0.0493], ["As", 0.8685, 0.6212, 0.0475], ["In", 0.0121, 0.2326, 0.9913], ["In", 0.28, 0.971, 0.0133], ["In", 0.0251, 0.7253, 0.005], ["In", 0.2464, 0.4958, 0.993], ["In", 0.5412, 0.2206, 0.9938], ["In", 0.7578, 0.0145, 0.9996], ["In", 0.5115, 0.7561, 0.0059], ["In", 0.7208, 0.5326, 0.9915], ["O", 0.2146, 0.3626, 0.7559], ["O", 0.4022, 0.6081, 0.7196], ["O", 0.2859, 0.4693, 0.5515], ["O", 0.5528, 0.8471, 0.9232], ["Hf", 0.9913, 0.9846, 0.8134], ["Hf", 0.7208, 0.8062, 0.8124], ["O", 0.6487, 0.9424, 0.7596], ["O", 0.333, 0.2257, 0.7944], ["O", 0.2476, 0.9365, 0.8791], ["O", 0.1155, 0.203, 0.9379], ["O", 0.8372, 0.5131, 0.9408], ["O", 0.0133, 0.5897, 0.7923], ["Hf", 0.1578, 0.2028, 0.777], ["O", 0.5997, 0.8861, 0.6269], ["O", 0.4952, 0.3237, 0.9478], ["O", 0.7728, 0.6392, 0.6317], ["O", 0.9158, 0.4126, 0.6359], ["O", 0.6536, 0.5015, 0.7425], ["Hf", 0.276, 0.6978, 0.749], ["O", 0.3617, 0.0299, 0.6395], ["O", 0.1614, 0.0422, 0.8043], ["Hf", 0.382, 0.9112, 0.9187], ["O", 0.9999, 0.1305, 0.7732], ["O", 0.0476, 0.2792, 0.71], ["Hf", 0.6343, 0.9909, 0.9067], ["O", 0.0431, 0.27, 0.6016], ["Hf", 0.4567, 0.2137, 0.7466], ["O", 0.473, 0.0514, 0.8993], ["O", 0.2747, 0.5651, 0.7944], ["O", 0.2711, 0.4574, 0.8664], ["Hf", 0.9252, 0.8775, 0.913], ["Hf", 0.9099, 0.1827, 0.7228], ["O", 0.7829, 0.4779, 0.5789], ["O", 0.6916, 0.0937, 0.6832], ["Hf", 0.9731, 0.6978, 0.7365], ["O", 0.7005, 0.4461, 0.8194], ["Hf", 0.1575, 0.4, 0.584], ["O", 0.5391, 0.4937, 0.5531], ["O", 0.8494, 0.7839, 0.8579], ["O", 0.385, 0.7655, 0.8841], ["O", 0.3922, 0.5857, 0.9258], ["O", 0.5977, 0.4155, 0.6501], ["Hf", 0.6624, 0.2466, 0.6621], ["O", 0.3314, 0.5922, 0.6321], ["Hf", 0.3952, 0.5752, 0.5726], ["O", 0.1775, 0.8413, 0.5457], ["Hf", 0.4383, 0.428, 0.9076], ["Hf", 0.7558, 0.4521, 0.8849], ["O", 0.0505, 0.4168, 0.9033], ["O", 0.9265, 0.8859, 0.5128], ["O", 0.4504, 0.5785, 0.8459], ["Hf", 0.5318, 0.6739, 0.9033], ["Hf", 0.9318, 0.5651, 0.6016], ["O", 0.728, 0.3112, 0.9091], ["Hf", 0.5085, 0.4707, 0.7086], ["O", 0.723, 0.1074, 0.8685], ["O", 0.1193, 0.3183, 0.8275], ["O", 0.2817, 0.3856, 0.9435], ["O", 0.7175, 0.8121, 0.6875], ["O", 0.5339, 0.6709, 0.6036], ["O", 0.8785, 0.3377, 0.8525], ["Hf", 0.9899, 0.4348, 0.8227], ["O", 0.7821, 0.9413, 0.937], ["O", 0.1758, 0.9653, 0.6675], ["O", 0.6138, 0.7004, 0.7707], ["Hf", 0.6022, 0.1569, 0.5669], ["Hf", 0.9975, 0.5645, 0.9218], ["O", 0.1812, 0.2757, 0.5401], ["O", 0.1098, 0.1018, 0.4981], ["O", 0.9793, 0.0857, 0.8685], ["O", 0.5978, 0.2975, 0.7245], ["O", 0.3768, 0.8259, 0.6082], ["O", 0.627, 0.0867, 0.9658], ["Hf", 0.2717, 0.922, 0.8143], ["O", 0.4337, 0.3258, 0.8554], ["O", 0.8585, 0.5664, 0.719], ["O", 0.8308, 0.9672, 0.8041], ["O", 0.5988, 0.5055, 0.9002], ["O", 0.4178, 0.9061, 0.5171], ["O", 0.9121, 0.388, 0.7673], ["Hf", 0.0779, 0.1403, 0.5613], ["O", 0.4711, 0.0713, 0.7177], ["O", 0.4024, 0.0113, 0.8167], ["Hf", 0.3253, 0.9848, 0.7015], ["O", 0.9679, 0.8283, 0.7002], ["O", 0.6849, 0.7845, 0.5551], ["Hf", 0.3625, 0.1739, 0.6049], ["Hf", 0.3239, 0.4085, 0.8056], ["O", 0.549, 0.1708, 0.8005], ["Hf", 0.9662, 0.4433, 0.6935], ["Hf", 0.0084, 0.9363, 0.6578], ["Hf", 0.7156, 0.6604, 0.7189], ["O", 0.9275, 0.6899, 0.559], ["O", 0.1032, 0.5865, 0.9738], ["O", 0.2656, 0.0192, 0.9507], ["O", 0.0395, 0.8785, 0.8637], ["Hf", 0.7423, 0.801, 0.6193], ["O", 0.9094, 0.5566, 0.8626], ["O", 0.5794, 0.6165, 0.6789], ["O", 0.8449, 0.352, 0.5096], ["O", 0.8211, 0.7333, 0.7668], ["O", 0.2779, 0.752, 0.6821], ["O", 0.2576, 0.1724, 0.8761], ["O", 0.6413, 0.1596, 0.5041], ["Hf", 0.1852, 0.3205, 0.8974], ["O", 0.2468, 0.0771, 0.5754], ["O", 0.1117, 0.563, 0.599], ["O", 0.7749, 0.191, 0.7715], ["O", 0.9173, 0.1662, 0.5486], ["O", 0.0338, 0.9643, 0.9462], ["O", 0.6371, 0.9284, 0.8448], ["O", 0.8109, 0.3149, 0.6998], ["O", 0.1134, 0.6451, 0.8781], ["O", 0.9531, 0.7341, 0.942], ["Hf", 0.8487, 0.2026, 0.8909], ["Hf", 0.4361, 0.7183, 0.662], ["O", 0.5765, 0.9982, 0.5564], ["Hf", 0.4139, 0.1552, 0.85], ["O", 0.9915, 0.6094, 0.6638], ["O", 0.5291, 0.188, 0.629], ["O", 0.4611, 0.8651, 0.6953], ["Hf", 0.162, 0.6424, 0.6542], ["O", 0.0226, 0.8177, 0.7859], ["O", 0.9991, 0.4436, 0.5536], ["O", 0.6075, 0.652, 0.9658], ["Hf", 0.139, 0.0485, 0.9086], ["Hf", 0.5117, 0.837, 0.5683], ["O", 0.7324, 0.2437, 0.6003], ["O", 0.1347, 0.6482, 0.7235], ["O", 0.4065, 0.7038, 0.5354], ["O", 0.3819, 0.8526, 0.9805], ["O", 0.1086, 0.7905, 0.6232], ["O", 0.8885, 0.8739, 0.6133], ["O", 0.2653, 0.299, 0.627], ["O", 0.2527, 0.1522, 0.7211], ["Hf", 0.2221, 0.3204, 0.6921], ["Hf", 0.2867, 0.6344, 0.859], ["O", 0.1387, 0.4562, 0.674], ["O", 0.2831, 0.8786, 0.7501], ["O", 0.2507, 0.7543, 0.8144], ["Hf", 0.8832, 0.314, 0.575], ["Hf", 0.6482, 0.5336, 0.6087], ["Hf", 0.5813, 0.5623, 0.8064], ["Hf", 0.9963, 0.7144, 0.8367], ["Hf", 0.6861, 0.0639, 0.8029], ["Hf", 0.0151, 0.8292, 0.5653], ["O", 0.4707, 0.4396, 0.7757], ["O", 0.06, 0.9878, 0.5929], ["O", 0.3918, 0.3397, 0.7028], ["O", 0.9349, 0.0701, 0.6805], ["Hf", 0.6101, 0.9499, 0.6965], ["O", 0.6432, 0.6839, 0.851], ["O", 0.4502, 0.2054, 0.5526], ["Hf", 0.2376, 0.9269, 0.6058], ["Hf", 0.7434, 0.3571, 0.763], ["O", 0.8852, 0.1911, 0.9512]]}, "structure_after_r2scan": {"lattice_angstrom": [[12.012, 0.0, 0.0], [0.0, 12.012, 0.0], [0.0, 0.0, 31.04]], "sites_fractional": [["In", 0.0048, 0.9842, 0.4661], ["In", 0.2126, 0.2335, 0.4841], ["In", 0.9513, 0.4648, 0.487], ["In", 0.2677, 0.8055, 0.4971], ["In", 0.5134, 0.02, 0.486], ["In", 0.7807, 0.2113, 0.4844], ["In", 0.5151, 0.4854, 0.4842], ["In", 0.7702, 0.7835, 0.5025], ["P", 0.1123, 0.3822, 0.4382], ["As", 0.3706, 0.1348, 0.4388], ["P", 0.1439, 0.859, 0.4318], ["As", 0.3719, 0.6256, 0.4446], ["P", 0.6374, 0.3633, 0.4374], ["As", 0.8774, 0.1133, 0.4232], ["P", 0.6303, 0.8758, 0.4426], ["As", 0.8619, 0.633, 0.4448], ["In", 0.0096, 0.2559, 0.3854], ["In", 0.2517, 0.0045, 0.3871], ["In", 0.9997, 0.7403, 0.389], ["In", 0.2491, 0.5041, 0.39], ["In", 0.5044, 0.2547, 0.3883], ["In", 0.7329, 0.9883, 0.3854], ["In", 0.5034, 0.7456, 0.3918], ["In", 0.7427, 0.5029, 0.3894], ["P", 0.125, 0.125, 0.3386], ["As", 0.375, 0.375, 0.3386], ["P", 0.125, 0.625, 0.3386], ["As", 0.375, 0.875, 0.3386], ["P", 0.625, 0.125, 0.3386], ["As", 0.875, 0.375, 0.3386], ["P", 0.625, 0.625, 0.3386], ["As", 0.875, 0.875, 0.3386], ["In", 0.004, 0.0, 0.2902], ["In", 0.246, 0.25, 0.2902], ["In", 0.004, 0.5, 0.2902], ["In", 0.246, 0.75, 0.2902], ["In", 0.504, 0.0, 0.2902], ["In", 0.746, 0.25, 0.2902], ["In", 0.504, 0.5, 0.2902], ["In", 0.746, 0.75, 0.2902], ["P", 0.125, 0.375, 0.2419], ["As", 0.375, 0.125, 0.2419], ["P", 0.125, 0.875, 0.2419], ["As", 0.375, 0.625, 0.2419], ["P", 0.625, 0.375, 0.2419], ["As", 0.875, 0.125, 0.2419], ["P", 0.625, 0.875, 0.2419], ["As", 0.875, 0.625, 0.2419], ["In", 0.004, 0.25, 0.1935], ["In", 0.246, 0.0, 0.1935], ["In", 0.004, 0.75, 0.1935], ["In", 0.246, 0.5, 0.1935], ["In", 0.504, 0.25, 0.1935], ["In", 0.746, 0.0, 0.1935], ["In", 0.504, 0.75, 0.1935], ["In", 0.746, 0.5, 0.1935], ["P", 0.125, 0.125, 0.1451], ["As", 0.375, 0.375, 0.1451], ["P", 0.125, 0.625, 0.1451], ["As", 0.375, 0.875, 0.1451], ["P", 0.625, 0.125, 0.1451], ["As", 0.875, 0.375, 0.1451], ["P", 0.625, 0.625, 0.1451], ["As", 0.875, 0.875, 0.1451], ["In", 0.0046, 0.9977, 0.0989], ["In", 0.2419, 0.2561, 0.093], ["In", 0.0058, 0.4943, 0.0937], ["In", 0.2535, 0.7397, 0.098], ["In", 0.5091, 0.0016, 0.0953], ["In", 0.7415, 0.2568, 0.094], ["In", 0.5048, 0.4942, 0.0932], ["In", 0.7431, 0.7552, 0.0966], ["P", 0.1276, 0.3807, 0.0395], ["As", 0.3902, 0.1403, 0.046], ["P", 0.1246, 0.8667, 0.0524], ["As", 0.3794, 0.6246, 0.0456], ["P", 0.6205, 0.3725, 0.0361], ["As", 0.8916, 0.1363, 0.0514], ["P", 0.6483, 0.8969, 0.0471], ["As", 0.8661, 0.6232, 0.0483], ["In", 0.0001, 0.2494, 0.9896], ["In", 0.2707, 0.9809, 0.016], ["In", 0.0214, 0.7304, 0.0053], ["In", 0.2571, 0.5164, 0.9865], ["In", 0.5205, 0.2245, 0.9805], ["In", 0.7724, 0.0514, 0.9914], ["In", 0.515, 0.773, 0.0081], ["In", 0.7148, 0.5389, 0.9938], ["O", 0.1711, 0.3672, 0.7593], ["O", 0.3711, 0.621, 0.7198], ["O", 0.2561, 0.469, 0.5574], ["O", 0.5375, 0.8437, 0.9257], ["Hf", 0.9716, 0.9846, 0.8135], ["Hf", 0.7004, 0.8027, 0.8167], ["O", 0.622, 0.9552, 0.7589], ["O", 0.3101, 0.2354, 0.7965], ["O", 0.2352, 0.9323, 0.8799], ["O", 0.0982, 0.1977, 0.9378], ["O", 0.8223, 0.5205, 0.9406], ["O", 0.9842, 0.5889, 0.7903], ["Hf", 0.141, 0.2013, 0.7833], ["O", 0.5664, 0.8838, 0.6291], ["O", 0.4682, 0.2665, 0.9189], ["O", 0.7452, 0.6461, 0.6307], ["O", 0.8867, 0.425, 0.6345], ["O", 0.6252, 0.5078, 0.7445], ["Hf", 0.2518, 0.7131, 0.7491], ["O", 0.3312, 0.0424, 0.6397], ["O", 0.1414, 0.0475, 0.8128], ["Hf", 0.3655, 0.9084, 0.9224], ["O", 0.9832, 0.1341, 0.7733], ["O", 0.0135, 0.2919, 0.7045], ["Hf", 0.617, 0.9877, 0.9075], ["O", 0.0049, 0.2737, 0.6005], ["Hf", 0.4348, 0.22, 0.7512], ["O", 0.4568, 0.0437, 0.9018], ["O", 0.242, 0.5774, 0.7959], ["O", 0.2484, 0.4659, 0.8688], ["Hf", 0.9106, 0.874, 0.9138], ["Hf", 0.8874, 0.1934, 0.7246], ["O", 0.7551, 0.4862, 0.5776], ["O", 0.6508, 0.1006, 0.6796], ["Hf", 0.9476, 0.702, 0.7352], ["O", 0.6802, 0.4469, 0.821], ["Hf", 0.125, 0.4081, 0.5891], ["O", 0.5156, 0.4977, 0.5537], ["O", 0.8295, 0.7768, 0.8597], ["O", 0.3604, 0.7522, 0.896], ["O", 0.3883, 0.5689, 0.9384], ["O", 0.5674, 0.4276, 0.6516], ["Hf", 0.6306, 0.2564, 0.6617], ["O", 0.3033, 0.606, 0.6324], ["Hf", 0.3683, 0.5768, 0.5733], ["O", 0.1502, 0.8544, 0.5456], ["Hf", 0.4223, 0.4248, 0.9042], ["Hf", 0.7435, 0.4509, 0.8869], ["O", 0.0367, 0.4109, 0.9232], ["O", 0.9086, 0.895, 0.5116], ["O", 0.4299, 0.5774, 0.8535], ["Hf", 0.5153, 0.6687, 0.9096], ["Hf", 0.9037, 0.5777, 0.6014], ["O", 0.7192, 0.3123, 0.9139], ["Hf", 0.4775, 0.4828, 0.7107], ["O", 0.7014, 0.1109, 0.8691], ["O", 0.0975, 0.3246, 0.8335], ["O", 0.2807, 0.3774, 0.9442], ["O", 0.6903, 0.8185, 0.6891], ["O", 0.5049, 0.6744, 0.6039], ["O", 0.8642, 0.3358, 0.8543], ["Hf", 0.9671, 0.433, 0.8186], ["O", 0.7704, 0.9453, 0.935], ["O", 0.1443, 0.9774, 0.6669], ["O", 0.5902, 0.7038, 0.7757], ["Hf", 0.5692, 0.1649, 0.5669], ["Hf", 0.9858, 0.5666, 0.9242], ["O", 0.1527, 0.2823, 0.5436], ["O", 0.0878, 0.1109, 0.4976], ["O", 0.9568, 0.0826, 0.869], ["O", 0.5686, 0.306, 0.7253], ["O", 0.3495, 0.8385, 0.6085], ["O", 0.6202, 0.0909, 0.9631], ["Hf", 0.2667, 0.9372, 0.8157], ["O", 0.4122, 0.3467, 0.8476], ["O", 0.8279, 0.5726, 0.7187], ["O", 0.8105, 0.9684, 0.8056], ["O", 0.5831, 0.4967, 0.904], ["O", 0.4034, 0.9046, 0.5145], ["O", 0.8835, 0.3861, 0.7658], ["Hf", 0.0466, 0.1476, 0.5599], ["O", 0.4373, 0.0819, 0.7194], ["O", 0.3898, 0.0338, 0.8203], ["Hf", 0.2929, 0.9963, 0.7018], ["O", 0.9438, 0.8376, 0.7015], ["O", 0.6585, 0.7917, 0.5565], ["Hf", 0.3297, 0.1829, 0.6038], ["Hf", 0.2912, 0.4191, 0.8053], ["O", 0.5355, 0.1851, 0.8026], ["Hf", 0.9364, 0.4504, 0.6922], ["Hf", 0.9777, 0.9467, 0.6588], ["Hf", 0.6867, 0.6681, 0.7219], ["O", 0.8934, 0.7029, 0.558], ["O", 0.1061, 0.6023, 0.9711], ["O", 0.2474, 0.016, 0.9519], ["O", 0.0179, 0.8758, 0.8631], ["Hf", 0.7145, 0.8073, 0.6212], ["O", 0.9027, 0.5471, 0.864], ["O", 0.5503, 0.6299, 0.6819], ["O", 0.8215, 0.3641, 0.5093], ["O", 0.7976, 0.7398, 0.7681], ["O", 0.2498, 0.7675, 0.6826], ["O", 0.2472, 0.18, 0.8791], ["O", 0.6277, 0.1586, 0.5064], ["Hf", 0.1672, 0.3239, 0.9013], ["O", 0.2144, 0.084, 0.5748], ["O", 0.0815, 0.5762, 0.5994], ["O", 0.7521, 0.1935, 0.7712], ["O", 0.8832, 0.1769, 0.5432], ["O", 0.0204, 0.9609, 0.9459], ["O", 0.6175, 0.9281, 0.8451], ["O", 0.7793, 0.3203, 0.6995], ["O", 0.0957, 0.6494, 0.8764], ["O", 0.9384, 0.7328, 0.9441], ["Hf", 0.8303, 0.1988, 0.8913], ["Hf", 0.4092, 0.7312, 0.6617], ["O", 0.5449, 0.0053, 0.5597], ["Hf", 0.4066, 0.1753, 0.8588], ["O", 0.9646, 0.619, 0.6651], ["O", 0.4941, 0.2062, 0.6276], ["O", 0.4292, 0.8754, 0.6976], ["Hf", 0.1362, 0.654, 0.6547], ["O", 0.0063, 0.8152, 0.7861], ["O", 0.9724, 0.4539, 0.555], ["O", 0.6016, 0.6567, 0.968], ["Hf", 0.1252, 0.0457, 0.9086], ["Hf", 0.4854, 0.8416, 0.5687], ["O", 0.7022, 0.2534, 0.6003], ["O", 0.1111, 0.6561, 0.7238], ["O", 0.3669, 0.7079, 0.5382], ["O", 0.376, 0.8634, 0.9856], ["O", 0.0811, 0.8006, 0.6233], ["O", 0.8603, 0.881, 0.6146], ["O", 0.2318, 0.3001, 0.6304], ["O", 0.2138, 0.1577, 0.7242], ["Hf", 0.1895, 0.3257, 0.695], ["Hf", 0.266, 0.6437, 0.8586], ["O", 0.1124, 0.4621, 0.671], ["O", 0.2473, 0.8965, 0.7515], ["O", 0.2775, 0.7679, 0.8145], ["Hf", 0.8505, 0.3278, 0.575], ["Hf", 0.6202, 0.5398, 0.6083], ["Hf", 0.5584, 0.563, 0.8102], ["Hf", 0.9738, 0.7118, 0.8361], ["Hf", 0.6653, 0.0663, 0.8034], ["Hf", 0.9885, 0.8409, 0.5658], ["O", 0.4394, 0.4618, 0.7769], ["O", 0.027, 0.998, 0.5929], ["O", 0.3582, 0.3502, 0.7091], ["O", 0.9022, 0.0766, 0.6833], ["Hf", 0.5791, 0.9565, 0.697], ["O", 0.6237, 0.6798, 0.8558], ["O", 0.4172, 0.2082, 0.5497], ["Hf", 0.2089, 0.9356, 0.6062], ["Hf", 0.7117, 0.3591, 0.7625], ["O", 0.8685, 0.177, 0.9527]]}, "definitions": "The barrier for holes is the channel's valence edge less the insulator's, and that for electrons is the insulator's conduction edge less the channel's. By our own rule, the glass's valence edge passes over one filled level for every 20 anions, which in oxides usually puts it 0.2 to 0.7 eV under the highest, and with nitrogen can put it further. Its conduction edge passes over up to as many empty levels that are spread over fewer than ten atoms.", "run_times": ["r²SCAN and HSE06 on the channel's crystal in our DFT code (8 atoms): 118 s on 16 vCPUs (AMD EPYC).", "melt, quench and vibrations of the glass with PET-MAD, 6 runs (99 atoms): 858 to 1,550 s each on 4 vCPUs (AMD EPYC, Intel Xeon).", "r²SCAN relaxation of the glass in our DFT code, 6 runs (99 atoms): 121 to 575 s each on 16 vCPUs (AMD EPYC, Intel Xeon).", "levels of the glass in our DFT code, once with HSE06 and twice with dielectric-dependent PBE0, 6 runs (99 atoms): 457 to 883 s each on 16 vCPUs (AMD EPYC, Intel Xeon).", "melt and quench of the insulator on the channel with PET-MAD, 10 runs (244 atoms): 609 to 1,620 s each on 16 vCPUs (AMD EPYC, Intel Xeon).", "r²SCAN relaxation of the stack in our DFT code, 10 runs (244 atoms): 411 to 1,576 s each on 16 vCPUs (AMD EPYC, Intel Xeon)."]}